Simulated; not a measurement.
{"formula": "C14H13BrN2O2S", "space_group": "P-1", "property": "refractive index and optical absorption", "method": {"name": "r²SCAN+rVV10 by independent particles, moved to HSE06's gap, without excitons, local fields, phonons or spin–orbit coupling", "program": "dft", "known_error": "In our tests on three crystals of molecules or rare-gas atoms the refractive index was 6 to 9% too high, partly because their relaxed cells are denser than the measured ones."}, "notes": ["Local fields, which are strong in a molecule or a molecular ion, would lower the index most along its bonds, and can halve the birefringence, though they hardly changed a carbonate's.", "The onsets rest on HSE06's gap, which is too narrow in such crystals, and leave out excitons, which lower a real edge and so take back much of that error, or reverse it. In our two tests, that gap lay 0.3 and 0.4 eV above the measured edge of absorption.", "Coordinates of k are in the reciprocal axes of the conventional cell.", "The remaining notes are on the crystal's structure and ground state.", "In a crystal of molecules, the gap in r²SCAN+rVV10 was typically 35 to 45% narrower than by G₀W₀ in our tests."], "structure": {"cell": {"a": 5.913, "b": 9.27, "c": 12.599, "alpha": 96.75, "beta": 96.78, "gamma": 92.06}, "sites": [["C", "2i", 0.0495, 0.2572, 0.4884], ["C", "2i", 0.0615, 0.1017, 0.3204], ["C", "2i", 0.1492, 0.9646, 0.6676], ["C", "2i", 0.1592, 0.2118, 0.3999], ["C", "2i", 0.1618, 0.8077, 0.5036], ["C", "2i", 0.1779, 0.0671, 0.2264], ["C", "2i", 0.2336, 0.5652, 0.711], ["C", "2i", 0.2616, 0.9193, 0.5801], ["C", "2i", 0.2594, 0.3515, 0.8177], ["C", "2i", 0.2912, 0.5648, 0.0997], ["C", "2i", 0.3611, 0.4769, 0.788], ["C", "2i", 0.3786, 0.2684, 0.8878], ["C", "2i", 0.3964, 0.6893, 0.0721], ["C", "2i", 0.4141, 0.4821, 0.1688], ["H", "2i", 0.0541, 0.529, 0.6939], ["H", "2i", 0.0844, 0.3181, 0.7858], ["H", "2i", 0.126, 0.3425, 0.5494], ["H", "2i", 0.1165, 0.5329, 0.068], ["H", "2i", 0.227, 0.0498, 0.7286], ["H", "2i", 0.2446, 0.6802, 0.743], ["H", "2i", 0.3226, 0.2639, 0.3917], ["H", "2i", 0.3242, 0.1392, 0.2188], ["H", "2i", 0.2943, 0.173, 0.9108], ["H", "2i", 0.3063, 0.5569, 0.6346], ["H", "2i", 0.3327, 0.3838, 0.1888], ["H", "2i", 0.3702, 0.0258, 0.07], ["H", "2i", 0.4263, 0.9693, 0.5728], ["O", "2i", 0.0176, 0.7364, 0.9569], ["O", "2i", 0.3806, 0.8423, 0.9094], ["N", "2i", 0.1115, 0.9614, 0.1526], ["N", "2i", 0.2274, 0.9575, 0.0648], ["S", "2i", 0.2424, 0.801, 0.9897], ["Br", "2i", 0.321, 0.7373, 0.3869]], "relaxed_in": "r²SCAN+rVV10", "starting_structure": "a measured one from the Crystallography Open Database"}, "values": {"refractive_index_at_long_wavelengths": 1.83, "electronic_permittivity": 3.36, "refractive_index_at_589_nm": 1.9, "refractive_index_at_589_nm_by_polarisation": {"at 40° from b": 1.75, "at 39° from a": 1.87, "at 30° from c": 2.08}, "birefringence_at_long_wavelengths": 0.251, "birefringence_at_589_nm": 0.328, "abbe_number": 14, "onset_of_direct_absorption_at_1_per_μm_eV": 3.75, "onset_above_band_gap_eV": 0.04, "onset_of_direct_absorption_at_10_per_μm_eV": 3.75, "direct_absorption_at_589_nm_per_μm": 0, "efficiency_of_an_ideal_solar_cell_0.5_μm_thick_by_direct_absorption_percent": 0.4}, "ground_state": {"method": "r²SCAN+rVV10", "program": "dft", "energy_above_hull_meV_per_atom": 293, "magnetic_order": "none"}, "notes_on_the_results": {"notes": ["Every transition is moved up by 0.79 eV, which makes the least direct gap 3.75 eV, as in HSE06. The band gap in HSE06 is 3.71 eV, and without phonons nothing is absorbed between the two.", "The transition across r²SCAN+rVV10's least direct gap, at a point near k = (0.05, 0.07, 0.25), is weak: its Kane energy 2|p|²/m is 0.59 eV, as a mean over polarisations. The first transition at that point whose mean Kane energy is 1 eV or more lies 0.14 eV higher. But absorption is strong just above that gap, so the transition across the least direct gap doesn't describe the edge.", "Some polarisation reaches 1 per μm at 3.75 eV, and at 4.55 eV all of them do, a spread of 0.81 eV. The first polarisation lies at 29° from c and the last at 37° from a, 86° apart.", "Up to 11 eV, the mean ε₂, smoothed by 0.1 eV, has 5 peaks, of which the lowest in energy and the most prominent are 4.4 at 4.0 eV, 3.5 at 5.5 eV, 1.2 at 7.5 eV and 2.5 at 9.2 eV."]}, "run_times": {"this_property": ["HSE06 single point with band energies (66 atoms, 16 k-points, bands at 5 k-points): 58 s on 32 vCPUs (Intel Xeon).", "r²SCAN+rVV10 single point with independent-particle optics (66 atoms, 30 k-points, 266 bands, k·p interpolation between the k-points): 76 s on 16 vCPUs (Intel Xeon).", "r²SCAN+rVV10 single point with independent-particle optics (66 atoms, 30 k-points, 1 k-point for the optics, 93 empty bands): 54 s on 16 vCPUs (Intel Xeon).", "Together these used 66 vCPU-minutes."]}}